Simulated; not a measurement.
{"formula": "BaZn2(AsO4)2", "space_group": "P2_1/c", "property": "point defect", "of": {"defect": "Si on As's site", "site": ["As", "4e", 0.0598, 0.0861, 0.7431]}, "method": {"name": "HSE06 supercell at one k-point, with the atoms held where r²SCAN left them after a search in PBEsol, and corrected for its size", "program": "VASP 6.6.1, with our DFT code for the band gap and the permittivities, and pydefect 0.10.1 for the correction", "known_error": "Only two deep acceptors' levels were checked, which were 0.06 and 0.13 eV deeper than measured; it binds localised holes less deeply than our study in r²SCAN, by up to 2 eV in the widest gaps."}, "notes": ["Charges from +1 to −1 were calculated, in a supercell of 104 atoms whose images lie 12.7 Å apart. There, at one mean-value k-point, away from Γ, VASP relaxed twelve defect structures with PBEsol, and then, with r²SCAN, the best at each charge that the defect held. A relaxation stops, often at its first step in the second functional, once it is predicted to gain under 4 meV more in the first or 8 meV in the second, and that gain is counted. One that runs out of steps may have up to 50 meV left. The size correction (after Kumagai and Oba) uses a static permittivity of 7.2 to 7.5 by axis. Of two sites it is on the one that is lowest at a charge of −1, by 0.22 eV in PBEsol. Its other charges were started only there, and on another site its levels may differ.", "This Si has no valence electron left to give once the defect's charge is −1, so at +1 the further holes are on the host's atoms. Only the nearest neighbours are listed, so longer bonds may be left out.", "The remaining notes are on the crystal's structure and ground state.", "The gap in r²SCAN is typically 20 to 30% too narrow, by our tests."], "caution": "Some of these results are doubtful; see the notes after them.", "structure": {"cell": {"a": 8.831, "b": 10.027, "c": 9.405, "beta": 91.41}, "sites": [["Ba", "4e", 0.2491, 0.0855, 0.1097], ["Zn", "4e", 0.0804, 0.6857, 0.0568], ["Zn", "4e", 0.4291, 0.0758, 0.7194], ["As", "4e", 0.0598, 0.0861, 0.7431], ["As", "4e", 0.4476, 0.7007, 0.067], ["O", "4e", 0.0093, 0.0638, 0.3076], ["O", "4e", 0.06, 0.1958, 0.6081], ["O", "4e", 0.0547, 0.6308, 0.6226], ["O", "4e", 0.2364, 0.08, 0.8174], ["O", "4e", 0.282, 0.6424, 0.0018], ["O", "4e", 0.4195, 0.1942, 0.5594], ["O", "4e", 0.4383, 0.6381, 0.6206], ["O", "4e", 0.4903, 0.1032, 0.2959]], "relaxed_in": "r²SCAN", "starting_structure": "a measured one from the Crystallography Open Database"}, "values": {"host_band_gap_eV": 5.2, "stable_charges": [1, 0, -1], "further_charges_may_be_stable": true, "transition_levels": [{"charges": "+1/0", "above_valence_band_eV": 0.58, "below_conduction_band_eV": 4.61}, {"charges": "0/-1", "above_valence_band_eV": 1.38, "below_conduction_band_eV": 3.82}]}, "ground_state": {"method": "r²SCAN", "program": "our DFT code", "energy_above_hull_meV_per_atom": 0, "magnetic_order": "none"}, "notes_on_the_results": {"notes": ["VASP then ran HSE06 on three of the defect's structures and on the perfect cell, with the atoms held. Those are the states that were stable in r²SCAN or might become so, and the hybrid hasn't tested any other charge. The valence-band top is the perfect cell's highest level, moved by r²SCAN's step from its k-point to the true top, and the gap of 5.2 eV is HSE06's by our DFT code.", "As the Fermi level rises through the gap, the defect's charge goes from +1 to 0, then −1. (+1/0) lies 0.58 eV above the valence-band top and 4.61 eV below the conduction-band bottom. (0/−1) lies 1.38 eV above the valence-band top and 3.82 eV below the conduction-band bottom.", "Counting from the valence-band top, the study from r²SCAN's energies, in the same gap, has (0/−1) at 2.08 eV. That study's energy at a charge of 0 isn't plain r²SCAN's, whose self-interaction tends to spread a carrier. The trapped hole's energy is taken from its orbital, as calculated in the same structure without that carrier.", "At a charge of −1, it has 4 O at 1.63 Å, where As had 4 O at 1.69 Å. At a charge of 0, with one unpaired electron and 90% of the atoms' spin on two O, it has 4 O at 1.60 to 1.67 Å, where As had 4 O at 1.69 Å. At a charge of +1, it has 4 O at 1.57 to 1.70 Å, where As had 4 O at 1.69 Å, and lies 0.3 Å off the site, and one O atom has moved 0.9 Å off its site, and two O have formed a bond of 1.57 Å.", "With self-interaction taken out, the study in r²SCAN traps a hole 2.08 eV from the valence-band top, at a charge of 0. Methods can differ by half an eV or more on such a carrier, even on one structure.", "No starting structure put a second hole into the first one's distortion, so a state with two may lie lower than any here, which would deepen its level or add one.", "In the study in r²SCAN, the last hole at a charge of +1 is bound hardly more deeply, if at all, than one that traps itself in the perfect crystal, which gains 0.83 eV with its self-interaction avoided. So it may belong or pass to the host, and that charge may not be stable. HSE06 often makes so wide a gap too narrow, by a few tenths of an eV or, in the widest, by over 2 eV, so levels may lie further from one edge or both than is given, and one just inside the true gap may be missed."]}, "run_times": {"this_property": ["Our DFT code, r²SCAN single point (52 atoms, 16 k-points): 13 s on 16 vCPUs (AMD EPYC).", "Our DFT code, HSE06 single point (52 atoms, 8 k-points): 4.2 min on 32 vCPUs (AMD EPYC).", "Our DFT code, r²SCAN single point with band energies (52 atoms, 24 k-points, bands at 4 k-points): 19 s on 16 vCPUs (AMD EPYC).", "Our DFT code, r²SCAN DFPT Γ-point phonons, permittivity and Born charges with their ground state (52 atoms, 16 k-points, further k-points of its own for the field's response): 4.8 min on 16 vCPUs (AMD EPYC).", "pydefect, finite-size charge corrections, 21 runs: 2 to 7 s each on 4 vCPUs (AMD EPYC), summing to 58 s.", "Its runs, timed or not, include those on the perfect crystal, and the semilocal search for the defect's structures."]}}